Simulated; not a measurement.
{"formula": "Sr2Au3Ga4Si", "space_group": "P-4m2", "property": "orbital make-up of the electronic states", "method": {"name": "r²SCAN, with Löwdin's projections of the states", "program": "our DFT code", "known_error": "In our tests on 61 crystals, our DFT code and VASP agreed within 0.05 eV on a centre and 1 point on a share nine times in ten, but another choice of orbitals often changes a share by 10 to 60% of itself, and typically moves a centre by 0.1 eV, or by 0.3 for an early metal's d and 0.7 for a metal's p."}, "notes": ["Our DFT code projects the states on free atoms' orbitals, made orthogonal by Löwdin's method, and our own script averages over energy, so counts and shares are approximate.", "A shell's centre is the mean energy of the middle 80% of its filled states, over all its element's atoms, and its marks are the means around their 10% and 90% points. Its count includes its share of the bonds, so a formally empty shell has one too.", "Energies are from the Fermi level, and states are counted down to −12 eV, or −17 for Ga 4s, Ga 4p and Si 3p. A shell may have gaps between its marks, so its centre is a mean and needn't be a level. Weight in a distant band can pull a mark far out, and the centre too.", "Densities of states are of both spins, and are converged to about 5%, except beside narrow peaks and in dips. Those at the Fermi level are averaged over about 0.1 eV, so beside a steep edge they take in its tail.", "The rest of the states lies in shells that aren't named, such as most elements' outer s, or in no orbital, as between the atoms. Most metals' empty p shells aren't projected on, so their neighbours' counts and shares take in part of that weight.", "The empty d shell of Sr is projected on for the shares, and not for the counts.", "The d shell of Sr is wide enough to take in part of the neighbours' states, so its weight at the Fermi level can be too high.", "These states are calculated without spin–orbit coupling, which would split Au 5d."], "structure": {"cell": {"a": 4.406, "c": 10.812}, "sites": [["Sr", "2g", 0, 0.5, 0.2482], ["Au", "1a", 0, 0, 0], ["Au", "2g", 0, 0.5, 0.6311], ["Ga", "1c", 0.5, 0.5, 0.5], ["Ga", "1d", 0, 0, 0.5], ["Ga", "2g", 0, 0.5, 0.8683], ["Si", "1b", 0.5, 0.5, 0]], "relaxed_in": "r²SCAN", "starting_structure": "a calculated one from the Alexandria database"}, "values": {"filled_shells": {"Au 5d": {"electrons_per_atom": 9.6, "centre_eV": -5.18, "lower_mark_eV": -6.2, "upper_mark_eV": -3.9}, "Ga 4s": {"electrons_per_atom": 1.4, "centre_eV": -6.4, "lower_mark_eV": -9.5, "upper_mark_eV": -1.7}, "Ga 4p": {"electrons_per_atom": 2.5, "centre_eV": -3.18, "lower_mark_eV": -7.4, "upper_mark_eV": -0.4}, "Si 3p": {"electrons_per_atom": 2.9, "centre_eV": -3.57, "lower_mark_eV": -7.9, "upper_mark_eV": -0.9}}, "states_at_the_fermi_level_per_eV_per_atom": 0.4, "mean_states_per_eV_per_atom_in_ranges_from_the_fermi_level": {"−1.5 to 0 eV": 0.38, "−0.3 to 0 eV": 0.38, "0 to 0.3 eV": 0.39, "0 to 1.5 eV": 0.31}, "shares_at_the_fermi_level_percent": {"Ga 4p": 44, "Sr 4d": 21, "Si 3p": 8, "Au 5d": 7, "Ga 4s": 7, "the rest": 13}, "states_at_the_fermi_level_per_eV_per_atom_of_its_element": {"Sr 4d": 0.43, "Au 5d": 0.099, "Ga 4s": 0.066, "Ga 4p": 0.44, "Si 3p": 0.31}}, "ground_state": {"method": "r²SCAN", "program": "our DFT code", "energy_above_hull_meV_per_atom": 38, "magnetic_order": "none"}, "notes_on_the_results": {"notes": ["Within 1.5 eV of the Fermi level the density of states, per eV and atom and averaged over about 0.1 eV, is highest (0.48) at −0.60 eV. Within 1.5 eV of the Fermi level it is lowest (0.17) at +1.45 eV."]}, "run_times": {"this_property": ["Our DFT code, r²SCAN single point with density of states, 2 runs (10 atoms, 256 k-points, 1,350-point k-mesh for the density of states): 31 to 36 s each on 16 vCPUs (AMD EPYC).", "Of these, the runs added for the analysis of the shells (methods run: r²SCAN) used 9.6 vCPU-minutes.", "Of these, the runs added for the analysis of the Fermi level (methods run: r²SCAN) used 8.3 vCPU-minutes.", "A calculation may also rest on runs that weren't added for it."]}}